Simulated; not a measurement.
{"formula": "AgCuAl2O4", "space_group": "P-6m2", "property": "point defect", "of": {"defect": "Mg on Cu's site"}, "method": {"name": "HSE06 supercell at one k-point, with the atoms held where r²SCAN left them after a search in PBEsol, and corrected for its size", "program": "VASP 6.6.1, with our DFT code for the band gap and the permittivities, and pydefect 0.10.1 for the correction", "known_error": "Twenty donors' levels were 0.13 eV from measured ones on average, but the eight deeper than 0.1 eV were 0.3 off and the worst 1.2."}, "notes": ["Charges from +1 to −1 were calculated, in a supercell of 96 atoms whose images lie 9.9 Å apart. There, at one mean-value k-point, away from Γ, VASP relaxed six defect structures with PBEsol, and then, with r²SCAN, the best at each charge that the defect held. A relaxation stops, often at its first step in the second functional, once it is predicted to gain under 4 meV more in the first or 8 meV in the second, and that gain is counted. One that runs out of steps may have up to 50 meV left. The size correction (after Kumagai and Oba) uses a static permittivity of 7.4 to 10.7 by axis.", "Only the nearest neighbours are listed, so longer bonds may be left out.", "A shallow level's depth isn't the hybrid's own, since the model takes its mass and permittivity from the study in r²SCAN.", "The remaining notes are on the crystal's structure and ground state.", "r²SCAN binds monovalent Cu in oxides too weakly against divalent Cu and the metal, by about 0.1 eV for each Cu atom in our test against measurement. So it makes Cu₂O unstable against CuO and Cu, though the real one is stable.", "r²SCAN puts Cu's and Ag's filled d levels too high, so such a compound's gap is typically 0.8 to 1.5 eV too narrow, and can close."], "caution": "Some of these results are doubtful; see the notes after them.", "values": {"host_band_gap_eV": 2.34, "stable_charges": [1, 0], "transition_levels": [{"charges": "+1/0", "above_valence_band_eV": 2.22, "below_conduction_band_eV": 0.12, "kind": "shallow donor"}]}, "structure": {"cell": {"a": 2.864, "c": 11.775}, "sites": [["Ag", "1a", 0, 0, 0], ["Cu", "1d", "1/3", "2/3", 0.5], ["Al", "2i", "2/3", "1/3", 0.2606], ["O", "2g", 0, 0, 0.1794], ["O", "2h", "1/3", "2/3", 0.3421]], "relaxed_in": "r²SCAN", "starting_structure": "a calculated one from the Open Quantum Materials Database"}, "ground_state": {"method": "r²SCAN", "program": "our DFT code", "energy_above_hull_meV_per_atom": 27, "magnetic_order": "none"}, "notes_on_the_results": {"notes": ["VASP then ran HSE06 on two of the defect's structures and on the perfect cell, with the atoms held. Those are the states that were stable in r²SCAN or might become so, and the hybrid hasn't tested any other charge. The valence-band top is the perfect cell's highest level, moved by r²SCAN's step from its k-point to the true top, and the gap of 2.3 eV is HSE06's by our DFT code.", "As the Fermi level rises through the gap, the defect's charge goes from +1 to 0. (+1/0) is shallow: no deeper state of its electron was found, and a hydrogen-like model with a calculated band mass of 0.8 free-electron masses binds it by roughly 0.12 eV. No negative state was found to be stable in the gap.", "Counting from the valence-band top, the study from r²SCAN's energies, in the same gap, has (+1/0) shallow, about 0.12 eV from the conduction-band bottom by a hydrogen-like model.", "At a charge of +1, it has 2 O at 1.88 Å, where Cu had 2 O at 1.86 Å.", "In HSE06 some of the charge is in a band at a charge of 0, so that state is left out.", "At a charge of −1 the extra electrons spread widely from each of the search's usual starting structures that settled in PBEsol, whose conduction band lies too low. So two distorted starting structures were relaxed again at a k-point where that band lies 0.32 eV higher. None gave a settled structure with those electrons localised in the gap. A DX centre isn't ruled out.", "These further numbers aren't settled. A state at a charge of 0 isn't counted, since some of the charge is in a band. If it is counted, then by HSE06's own states, at +1 and 0, (+1/0) lies 0.05 eV below the conduction-band bottom. The energy of so spread an electron depends on the cell. At its one k-point, the perfect crystal's lowest empty level lies 0.32 eV above the conduction-band bottom, and the electron gains up to 0.13 eV by exchange with itself."]}, "run_times": {"this_property": ["Our DFT code, r²SCAN single point (8 atoms, 128 k-points): 7 s on 4 vCPUs (AMD EPYC).", "Our DFT code, HSE06 single point with band energies (8 atoms, 300 k-points, bands at 4 k-points): 55 s on 16 vCPUs (AMD EPYC).", "Our DFT code, r²SCAN single point with band energies (8 atoms, 300 k-points, bands at 4 k-points): 6 s on 4 vCPUs (AMD EPYC).", "Our DFT code, r²SCAN DFPT Γ-point phonons, permittivity and Born charges with their ground state (8 atoms, 300 k-points, further k-points of its own for the field's response): 18 s on 16 vCPUs (AMD EPYC).", "pydefect, finite-size charge corrections, 6 runs: 2 to 3 s each on 4 vCPUs (AMD EPYC), summing to 15 s.", "Its runs, timed or not, include those on the perfect crystal, and the semilocal search for the defect's structures."]}}